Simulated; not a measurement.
{"formula": "Ti3Ir", "space_group": "Pm-3n", "property": "a calculation that gave no result", "of": "relaxed structure and ground state", "method": {"name": "OFR2", "program": "VASP 6.6.1", "in_general": "The crystal is relaxed with density functional theory in VASP, a plane-wave PAW code, using OFR2, a meta-GGA functional that takes the density's Laplacian in place of the orbitals' kinetic energy, with spin. DFT starts from a learned potential's guess (PET-MAD or PET-OMat) where that lies near the starting structure, and from the starting structure too where the guess goes far. A few collinear magnetic orders are tried wherever a moment survives, and the relaxation keeps the starting symmetry unless such an order lowers it. All this is at 0 K, for perfectly ordered crystals, without zero-point energy, spin–orbit coupling, a Hubbard U or long-range dispersion forces. VASP gives the energies, forces and stresses, and our own optimiser moves the atoms and the cell, with the stress corrected for the finite cutoff. In our tests 14 of 17 magnets with up to four atoms gave a result, for 4 to 38 core-hours each, and most larger ones hadn't after three hours on 16 CPUs. Its stress missed its energy's slope by enough to move the volumes of elemental H, Mn and Fe by 4 to 5%, and its forces on Zr were noisy by up to 0.08 eV/Å. Two elements that it doesn't take here converged in it to energies that seem too low by over 0.1 eV per atom, and a compound could do the same."}, "notes": ["Its times may leave out other runs that it had begun."], "structure": {"relaxed_in": null, "starting_structure": "a measured one from the Crystallography Open Database", "before_relaxation": {"space_group": "Pm-3n", "cell": {"a": 5.009}, "sites": [["Ti", "6c", 0.25, 0, 0.5], ["Ir", "2a", 0, 0, 0]]}}, "notes_on_the_results": {"notes": ["The electrons settled in another state when the bands were calculated."]}, "run_times": {"this_calculation": ["VASP, OFR2 single point, 9 runs (8 atoms): from 1.8 min (256 k-points, light settings) to 13 min (500 k-points, spin-polarised) on 4 vCPUs, summing to 52 min.", "VASP, OFR2 single point, 2 runs (spin-polarised, light settings): 2.3 min (8 atoms, 256 k-points) and 9.2 min (16 atoms, 128 k-points) on 16 vCPUs (AMD EPYC).", "The learned potential PET-OMat, finite-difference Hessian to precondition DFT's relaxation, 2 runs (8 atoms): 8 to 9 s each on 4 vCPUs.", "VASP, OFR2 relaxation, 2 runs (8 atoms, spin-polarised): 10 min (500 k-points, 3 steps) and 17 min (256 k-points, 4 steps) on 16 vCPUs (Intel Xeon).", "VASP, OFR2 single point with band energies, 2 runs (8 atoms, 500 k-points, bands at 44 k-points, spin-polarised): 7.5 to 7.9 min each on 16 vCPUs (AMD EPYC).", "Together these used 18 vCPU-hours."]}}